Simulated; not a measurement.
{"formula": "RbPb2Cl5", "space_group": "P2_1/c", "property": "the band gap in LAK, TASK, mTASK or HLE17, semilocal stand-ins for a hybrid", "method": {"name": "a meta-GGA made for gaps, starting from the crystal as relaxed in r²SCAN+rVV10", "program": "VASP 6.6.1", "settings": {"functional": "HLE17"}, "run_in": "HLE17", "in_general": "Each meta-GGA is self-consistent on the ground state's structure and magnetic order, without spin–orbit coupling. Against measured gaps, our mean signed errors for s–p semiconductors and for insulators over 4.5 eV were: TASK +0.1 and −0.5 eV, mTASK +0.4 and +0.5, LAK −0.2 and −2.4, HLE17 −0.3 and −1.7, and r²SCAN −0.6 and −2.5. All were low for oxides with empty d shells, and TASK averaged −0.7 in oxides and fluorides. VASP gives the levels, and our own scripts find the band edges. Any check in GPAW calls Libxc through a wrapper of our own for LAK and HLE17, and makes some of its PAW files afresh.", "caveats": ["HLE17's authors scaled its exchange and correlation empirically, partly to match semiconductors' measured band gaps, and this crystal may have been among those used."]}, "structure": {"cell": {"a": 8.969, "b": 7.933, "c": 12.452, "beta": 90.12}, "sites": [["Rb", "4e", 0.0097, 0.0602, 0.3322], ["Pb", "4e", 0.2485, 0.566, 0.4935], ["Pb", "4e", 0.4941, -0.0138, 0.6748], ["Cl", "4e", 0.0414, 0.1808, 0.0753], ["Cl", "4e", 0.2768, 0.152, 0.8102], ["Cl", "4e", 0.2712, 0.6859, 0.7212], ["Cl", "4e", 0.2825, 0.5418, 0.9985], ["Cl", "4e", 0.4569, 0.1676, 0.0966]], "relaxed_in": "r²SCAN+rVV10", "starting_structure": "a guess, made by putting other elements into another crystal's structure, and relaxing or resizing it with learned potentials"}, "values": {"band_gap_in_HLE17_in_eV": 4.52, "excess_of_the_least_direct_gap_over_the_band_gap_in_HLE17_in_eV": 0.12}, "notes_on_the_results": {"notes": ["Band gap in HLE17, by VASP, on the structure that r²SCAN+rVV10 gave: 4.52 eV, indirect, from Γ to a point near k = (0.05, 0.42, 0.36). The least direct gap is 4.64 eV, at a point near k = (0.12, 0.29, 0.18). Here k is in the reciprocal axes of the conventional cell.", "Band gap in r²SCAN+rVV10 itself, by our DFT code in the ground state: 4.02 eV, indirect, from Γ to a point near k = (0.05, 0.42, 0.36)."]}, "run_times": {"this_calculation": ["VASP, HLE17 ground state and band-edge search (32 atoms, 12 k-points): 71 min on 16 vCPUs (AMD EPYC)."]}}